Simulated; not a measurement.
{"formula": "BaRh2GaGe", "space_group": "I4mm", "property": "relaxed structure and formation energy", "method": {"name": "r²SCAN", "program": "dft", "known_error": "On alloys and other crystals with few anions or none in our tests, it missed measured formation enthalpies by 0.05 eV per atom and volumes by 1.5% on average. Its competing phases and elements may have used any of our builds. Put on one zero, their energies agreed within 0.13 meV per atom in nine of ten, but about one magnetic run in fifty ended in another state."}, "notes": ["A learned potential took the relaxation's first steps, and DFT finished it. No distortion of lower symmetry was looked for, except any that an order of spins or orbitals brings, so the crystal may be unstable against one.", "The hull is built from a list of measured and predicted phases of these elements, in the same method. Most of those were relaxed by a learned potential and then loosely by DFT, which in a few left the potential's cell as it was.", "In our tests the cohesive energies of 22 transition metals missed by 0.4 eV per atom on average, and a compound carries its elements' errors in proportion.", "The states at the Fermi level are averaged over about 0.1 eV.", "The formation energy is relative to bcc Ba, fcc Rh, α-Ga and diamond Ge.", "Our list of phases has no other structure of this formula, so none was compared."], "values": {"formation_energy_eV_per_atom": -0.775, "energy_above_hull_meV_per_atom": 10, "cohesive_energy_eV_per_atom": 4.7, "band_gap_eV": 0.0, "states_at_fermi_level_per_eV_per_atom": 0.34, "unenhanced_sommerfeld_coefficient_mJ_per_K2_per_mol_of_atoms": 0.81, "density_g_per_cm3": 7.63, "volume_Å3_per_atom": 21.13, "magnetic_order": "none", "dimensions_of_bonding": 3, "is_polar": true, "nearest_neighbours_Å": {"Rh–Ge": 2.43, "Rh–Ga": 2.46, "Ba–Ge": 3.48}, "neighbours": {"Ba": "4 Ge at 3.48 Å, 4 Ga at 3.49 Å and 8 Rh (4 at 3.54 and 4 at 3.61 Å) [1 more Ge at 4.04 Å]", "Rh": "2 Ge at 2.43 Å, 2 Ga at 2.46 Å, 4 Rh at 3.04 Å and 4 Ba (2 at 3.54 and 2 at 3.61 Å)", "Ga": "4 Rh at 2.46 Å, 1 Ge at 3.40 Å and 4 Ba at 3.49 Å", "Ge": "4 Rh at 2.43 Å, 1 Ga at 3.40 Å and 4 Ba at 3.48 Å [1 more Ba at 4.04 Å]"}, "lowest_mixture_of_other_formulas": [{"formula": "BaRh2Ga2", "space_group": "Fddd", "share_of_atoms": 0.5, "formation_energy_eV_per_atom": -0.747, "structure_is_by_analogy": true}, {"formula": "BaRh2Ge2", "space_group": "I4/mmm", "share_of_atoms": 0.5, "formation_energy_eV_per_atom": -0.824, "structure_is_from": "the Materials Project"}], "energy_above_that_mixture_meV_per_atom": 10}, "structure": {"cell": {"a": 4.294, "c": 11.458}, "sites": [["Ba", "2a", 0, 0, 0], ["Rh", "4b", 0, 0.5, 0.2462], ["Ga", "2a", 0, 0, 0.3505], ["Ge", "2a", 0, 0, 0.6475]], "relaxed_in": "r²SCAN", "before_relaxation": {"source": "a calculated one from the Open Quantum Materials Database", "space_group": "I4mm", "cell": {"a": 4.334, "c": 11.396}, "sites": [["Ba", "2a", 0, 0, 0], ["Rh", "4b", 0, 0.5, 0.2467], ["Ga", "2a", 0, 0, 0.3556], ["Ge", "2a", 0, 0, 0.6451]]}}, "notes_on_the_results": {"notes": ["No lower state came from starting with parallel spins."]}, "run_times": {"relaxation_and_ground_state": ["The learned potential PET-MAD, first guess at the structure, which DFT may not use (5 atoms): 12 s on 4 vCPUs (Intel Xeon).", "r²SCAN single point, 5 runs (5 atoms): from 6 s (288 k-points, light settings) to 11 s (288 k-points, spin-polarised, light settings) on 4 vCPUs (AMD EPYC), summing to 43 s.", "r²SCAN relaxation (5 atoms, 400 k-points, 6 steps): 12 s on 4 vCPUs (AMD EPYC).", "r²SCAN single point with band energies (5 atoms, 400 k-points, bands at 184 k-points): 27 s on 4 vCPUs (AMD EPYC).", "Together these used 6.3 vCPU-minutes."]}}